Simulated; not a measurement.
{"property": "capture of carriers at a defect's level", "host": "wurtzite GaN", "formula": "GaN", "space_group": "P6_3mc", "defect": "a vacancy of N next to an interstitial H", "symbol": "v_N–H_i", "level": "(+2/+1)", "series": ["Capture at the levels of v_N–H_i in wurtzite GaN", "Capture at the (+2/+1) level of v_N in wurtzite GaN, alone and with a neighbouring defect", "Capture at the (+2/+1) level of H_i in wurtzite GaN, alone and with a neighbouring defect"], "method": "Every value is calculated by DFT, and not measured, in our plane-wave PAW DFT code. Each is under its method's name: the screened hybrid HSE06; DD-r²SCAN, which is r²SCAN with a share of 1/ε∞ = 0.184 of unscreened exact exchange; the middle-range hybrid HISS; or plain r²SCAN, whose gap is too narrow. The cell has 156 sites, on r²SCAN's lattice, with one mean-value k-point and smooth cutoffs centred on 480 eV (HSE06 and HISS) and 510 eV (DD-r²SCAN and r²SCAN). Each charge's start came from a search of many sites, shapes and spins in r²SCAN and HSE06, on an earlier build. HSE06 relaxed those starts. To find two states that a downhill path joins, one charge's structure is then given the other charge and relaxed. Each method relaxed both states at those spins, and followed each along the line through the minima, with closed shells kept unpolarised. Lower electronic states were searched for at both minima's structures, and not at the other points. The points take a looser SCF tolerance than the default, which moved a test's energy by under 0.2 meV. Where the carrier leaves its orbital on the defect, the difference of the two curves is extended as a straight line. Levels have Kumagai and Oba's correction (Phys. Rev. B 89, 195205), and count from that method's own band edges. The ions beyond the cell are added, as a second vibration that a point charge displaces, to the relaxation energies, Huang–Rhys factors, light, barriers and cross-sections. Cross-sections follow Alkauskas, Yan and Van de Walle (Phys. Rev. B 90, 075202), on each method's anharmonic curves. All take HSE06's electron–phonon coupling with the bands within 26 meV of the edge, uncorrected for the cell's charge, and a point charge's Sommerfeld factor at HSE06's harmonic mean mass. That analysis is by our own code. There is no spin–orbit coupling, dispersion term, vibrational entropy or narrowing of the gap by vibrations.", "lab_check": {"result": "This kind missed most of the marks that were set before it was compared with measurements. Only its levels passed. The figures are HSE06's, mostly for Si, Ge and GaN, and no gate oxide or silicon nitride was checked.", "levels": "Passed in HSE06 and DD-r²SCAN, and missed in the other two. 55 of 57 were found, and missed by 0.13 eV on average (10% of the gap), and by up to 0.67. DD-r²SCAN's missed by 0.13, HISS's by 0.18 and r²SCAN's by 0.28. Differences within a host missed by 0.14 eV, which is 90% of their mean size, though those over 0.2 eV had the right sign in 93% of pairs. The only three in oxides (Ga₂O₃ and ZnO) were all about 0.4 eV too shallow (34 to 71% of their depth). HSE06's gaps of GaN and AlN are 8% too narrow, and the other hybrids' 5 to 16% too wide. Oxides' gaps may be further off.", "relaxation_energies": "Missed. 20 were too large by 0.17 eV on average (53% of the measured mean), as an offset and not a factor, and the other hybrids' were larger still. In GaN about 0.07 eV of that comes from how the measured ones are defined. Changes within a host were good to 28%, and those over 0.1 eV had the right sign in 96% of pairs. Ten phonon energies were 37% too low, largely as they leave out the ions beyond the cell.", "light": "Missed. All 16 energies were too low, by 0.45 eV on average (17%; DD-r²SCAN's missed by 12% and HISS's by 11%) and by up to 1.3 in ZnO, though changes over 0.2 eV within a host all had the right sign. Ten widths in GaN were within 11% on average, but their order was unreliable.", "cross_sections": "Missed badly. 30 of 44 got a value. The 16 that release under three times their relaxation energy were off by a median factor of 10, and by up to 10⁵. The other 14 were off by a median factor of about 6,000, and by up to 10¹⁰ or more, nearly all too low, as were all 7 at attractive centres.", "barriers": "Missed. The cross-sections' own had a value for only 11, which missed by 0.02 eV on average, or as much as their size. Of the 16 classical barriers on the curves, 8 were under 0.1 eV, and the rest were 0.12 to 2.3 eV. So a high barrier or a small cross-section here doesn't show that the real capture is slow."}, "known_error": "A random sample, of 69 levels of 25 defects, was repeated in HSE06 in a cell about twice as large, at one k-point. In gaps over 2 eV the levels moved by 0.3% of the gap on average, the relaxation energies by 1.5% of their mean and the barriers by 5% of theirs. In narrower gaps those were 1.3%, 7% and 27%, the last mostly in a few cases. Cross-sections typically moved under twofold, but at worst by over 10⁵ (in Ge). By the later, fuller set of those repeats, about one in nine distances between the minima, and one in seven Huang–Rhys factors, moved by 10% or more. Searching 26 crossings in all coordinates changed their barriers by about 20% of their mean, and lowered 5 by over 0.1 eV. In a small cell, VASP's HSE06 repeated 172 sums of the two relaxation energies to 0.3% of their mean in the wider gaps, and to 0.5% in the narrower. In one more it ended in another electronic state, and was 55% higher. A barrier that rests on an extended curve is rough. Searching 61 defects again, with three times the random moves, found a lower state at 7 of their 183 stable charges (4%).", "definitions": "Q is the mass-weighted distance along the straight line from the higher charge's minimum (x = 0) to the lower's (x = 1). A charge's relaxation energy is its energy at the other's structure above its own minimum. Its phonon energy is from the cell's curvature along Q about that minimum, and its Huang–Rhys factor counts the phonons in its relaxation. A barrier on the curves is the least classical energy at which the two states meet, with the carrier at its band's edge. Tunnelling or a crossing off the line can make a real activation energy far lower, and a repulsive centre's field adds to it. Marcus's is (released − λ)²/4λ, for the mean relaxation energy λ, where the two are within twofold. A capture is inverted if it releases more than the final charge's relaxation energy. Light's energies are vertical ones, between the level and that band's edge. They're given where they lie in the gap and both charges keep the carrier on the defect, and don't show that it glows. A width is at half height, for a Gaussian. It takes one vibration along the line for all those in the cell, and so is narrower than they would give wherever soft and stiff ones both take part. A cross-section is for direct capture by many phonons alone, into one final structure, and is the coefficient over √(3kT/m), with the density-of-states mass. It leaves out capture through excited or hydrogen-like states, other vibrations, Auger capture and light, so a real one can be far larger. The carrier is taken to be in its band, though many oxides trap holes by themselves. A host's atom between the sites, with an empty site beside it, has sometimes just swung aside by about 1 Å, with its bonds whole. A small v is a vacancy.", "notes_with_values_in_HSE06_unless_they_name_another_method": ["Some of these results are doubtful; see the notes after them."], "band_gap_eV": {"HSE06": 3.21, "DD-r²SCAN": 3.69, "HISS": 4.06, "r²SCAN": 2.36}, "level_above_valence_band_eV": {"HSE06": 2.53, "DD-r²SCAN": 2.73, "HISS": 3.02, "r²SCAN": 1.87}, "distance_between_the_minima_u½Å": {"HSE06": 3.0, "DD-r²SCAN": 3.07, "HISS": 3.07, "r²SCAN": 2.99}, "longest_move_of_an_atom_Å": {"HSE06": 0.78, "DD-r²SCAN": 0.81, "HISS": 0.82, "r²SCAN": 0.79}, "part_of_each_relaxation_energy_from_ions_beyond_the_cell_eV": 0.14, "states": [{"charge": 2, "net_spin_μB": 0, "structure_in_HSE06": "One H lies on a 4-fold site of N, with 4 Ga at 2.08 to 2.46 Å.", "relaxation_energy_eV": {"HSE06": 1.27, "DD-r²SCAN": 1.32, "HISS": 1.39, "r²SCAN": 1.19}, "phonon_energy_meV": {"HSE06": 33, "DD-r²SCAN": 34, "HISS": 34, "r²SCAN": 33}, "Huang_Rhys_factor": {"HSE06": 35.0, "DD-r²SCAN": 37.0, "HISS": 38.0, "r²SCAN": 33.0}}, {"charge": 1, "net_spin_μB": 1, "structure_in_HSE06": "One H lies between the sites, with 2 Ga at 1.78 to 1.79 Å. A 4-fold site of N is empty, 0.67 Å from the H.", "relaxation_is_a_rough_one_from_an_extended_curve_in": "HSE06, DD-r²SCAN, HISS and r²SCAN", "relaxation_energy_eV": {"HSE06": 1.0, "DD-r²SCAN": 1.11, "HISS": 1.08, "r²SCAN": 1.09}, "phonon_energy_meV": {"HSE06": 41, "DD-r²SCAN": 42, "HISS": 43, "r²SCAN": 40}, "Huang_Rhys_factor": {"HSE06": 23.0, "DD-r²SCAN": 25.0, "HISS": 23.0, "r²SCAN": 25.0}}], "electron_capture": {"reaction": "v_N–H_i(+2) + e⁻ → v_N–H_i(+1)", "centre": "attractive", "energy_released_eV": {"HSE06": 0.68, "DD-r²SCAN": 0.96, "HISS": 1.03, "r²SCAN": 0.49}, "barrier_rests_on_an_extended_curve_in": "HSE06, DD-r²SCAN, HISS and r²SCAN", "barrier_on_the_curves_eV": {"HSE06": 0.04, "DD-r²SCAN": 0.01, "HISS": 0.0, "r²SCAN": 0.1}, "Marcus's_barrier_eV": {"HSE06": 0.05, "DD-r²SCAN": 0.01, "HISS": 0.01, "r²SCAN": 0.09}, "absorbed_light_that_frees_the_carrier_eV": {"HSE06": 1.95, "DD-r²SCAN": 2.28, "HISS": 2.42, "r²SCAN": 1.69}, "doubts_on_the_cross_section": "A value over 2.1e-13 cm² passes what s-wave scattering allows at 300 K, so it only shows that the capture is very fast.", "direct_multiphonon_cross_section_at_300_K_cm²": {"HSE06": 3.6e-13, "DD-r²SCAN": 1.2e-12, "HISS": 2e-12, "r²SCAN": 2.6e-14}, "its_range_among_the_hybrids_in_decades": 0.7, "in_HSE06": {"coupling_eV_per_u½Å": 0.098, "coupling_taken_at": "v_N–H_i(+1)", "Sommerfeld_factor_at_300_K": 15.0, "coefficient_at_300_K_cm³_per_s": 9.5e-06, "cross_section_cm²": {"150 K": 5.4e-13, "450 K": 2.8e-13}, "its_activation_energy_near_300_K_eV": -0.01}}, "hole_capture": {"reaction": "v_N–H_i(+1) + h⁺ → v_N–H_i(+2)", "centre": "repulsive", "energy_released_eV": {"HSE06": 2.53, "DD-r²SCAN": 2.73, "HISS": 3.02, "r²SCAN": 1.87}, "barrier_on_the_curves_eV": {"HSE06": 0.66, "DD-r²SCAN": 0.88, "HISS": 1.14, "r²SCAN": 0.19}, "Marcus's_barrier_eV": {"HSE06": 0.43, "DD-r²SCAN": 0.47, "HISS": 0.65, "r²SCAN": 0.12}, "emitted_light_eV": {"HSE06": 1.26, "DD-r²SCAN": 1.41, "HISS": 1.64, "r²SCAN": 0.68}, "its_width_at_0_K_eV": {"HSE06": 0.49, "DD-r²SCAN": 0.49, "HISS": 0.51, "r²SCAN": 0.46}, "direct_multiphonon_cross_section_at_300_K_cm²": {"HSE06": 9.5e-23, "DD-r²SCAN": 7e-24, "HISS": "under 1e-24", "r²SCAN": 9.8e-20}, "in_HSE06": {"coupling_eV_per_u½Å": 0.033, "coupling_taken_at": "v_N–H_i(+1)", "Sommerfeld_factor_at_300_K": 0.0056, "coefficient_at_300_K_cm³_per_s": 9.6e-16, "cross_section_cm²": {"150 K": 4.4e-24, "450 K": 9.9e-22}, "its_activation_energy_near_300_K_eV": 0.14}}, "agreement_between_methods": {"the_level_lies": {"in the gap's upper half": "HSE06, DD-r²SCAN, HISS and r²SCAN"}, "the_lower_barrier_on_the_curves_is": {"the electron's": "HSE06, DD-r²SCAN, HISS and r²SCAN"}, "the_electron's_capture_is": {"not inverted": "HSE06, DD-r²SCAN, HISS and r²SCAN"}, "the_hole's_capture_is": {"inverted": "HSE06, DD-r²SCAN, HISS and r²SCAN"}, "range_of_λ_among_the_hybrids_as_percent_of_its_mean": 8}, "atoms_in_HSE06": {"orbital_that_takes_the_carrier": "By Löwdin's projections at x = 0.43 and one k-point, which can make like atoms differ, it has 20% on Ga2 (mostly p), 18% on Ga1 (mostly p) and 10% on Ga3 (mostly p), and 10% on the half of the atoms that is furthest from the defect.", "bonds_and_near_distances_that_change_most_Å_from_+2_to_+1": ["Ga4–H1 2.464 → 1.784", "Ga3–H1 2.105 → 1.790", "Ga1–Ga2 3.491 → 3.200", "Ga3–Ga4 3.634 → 3.354", "Ga4–Ga2 3.629 → 3.462", "N5–Ga2 1.891 → 1.950", "Ga1–N6 1.892 → 1.949", "Ga5–N7 2.001 → 1.947", "N8–Ga4 1.875 → 1.912"], "shortest_distances_between_a_vacancy's_neighbours_Å": ["Ga–Ga 3.49 → 3.20 (3.18 in the perfect crystal)", "Ga–Ga 3.50 → 3.43 (3.18 in the perfect crystal)", "Ga–Ga 3.50 → 3.43 (3.18 in the perfect crystal)", "Ga–Ga 3.63 → 3.35 (3.18 in the perfect crystal)", "Ga–Ga 3.63 → 3.46 (3.18 in the perfect crystal)", "Ga–Ga 3.63 → 3.46 (3.18 in the perfect crystal)"], "columns": "atom | place at x = 0, in Å from the defect's middle | move to x = 1, in Å | moments at x = 0 and 1, in μB | Bader charges likewise", "nearest_atoms": ["H1 | 0.00 0.00 0.08 | 0.00 0.54 -0.56 | 0.00 0.06 | -0.56 -0.54", "Ga1 | -1.74 -1.00 0.63 | 0.14 -0.02 0.01 | 0.00 0.21 | 1.60 1.37", "Ga2 | 1.75 -1.00 0.63 | -0.15 -0.02 0.01 | 0.00 0.22 | 1.60 1.36", "Ga3 | 0.00 2.03 0.63 | 0.00 -0.02 -0.09 | 0.00 0.04 | 1.60 1.59", "Ga4 | 0.00 0.00 -2.39 | 0.00 0.09 0.17 | 0.00 0.04 | 1.62 1.60", "N1 | -1.59 -0.91 2.52 | -0.01 -0.02 0.04 | 0.00 0.05 | -1.67 -1.67", "N2 | 1.59 -0.91 2.52 | 0.02 -0.02 0.04 | 0.00 0.05 | -1.67 -1.67", "N3 | -1.58 -2.75 -0.08 | -0.01 -0.05 0.00 | 0.00 0.05 | -1.67 -1.67", "N4 | 1.58 -2.75 -0.08 | 0.02 -0.05 0.00 | 0.00 0.05 | -1.67 -1.67", "N5 | 3.17 0.01 -0.08 | -0.06 -0.03 0.02 | 0.00 0.01 | -1.67 -1.67", "N6 | -3.17 0.01 -0.08 | 0.07 -0.03 0.02 | 0.00 0.01 | -1.67 -1.67", "N7 | 0.00 1.86 -2.67 | 0.00 0.06 -0.07 | 0.00 0.02 | -1.67 -1.68", "N8 | -1.61 -0.92 -2.67 | 0.03 0.02 0.01 | 0.00 0.00 | -1.67 -1.67", "Ga5 | 0.00 1.88 -4.67 | -0.01 0.01 -0.01 | 0.00 0.00 | 1.69 1.69"]}, "curves_in_HSE06": {"columns": "x | Q in u½Å | the cell's energy in eV above its own minimum, of v_N–H_i(+2) | of v_N–H_i(+1). Brackets mark a point that the curve leaves out, as one charge's electrons are changing their state there or before it, and a dash one that wasn't obtained.", "points": ["-1.42 | -4.26 | 2.598 | (3.342)", "-1.05 | -3.14 | 1.403 | (2.148)", "-0.69 | -2.08 | 0.606 | (1.355)", "-0.35 | -1.04 | 0.147 | (0.888)", "0.00 | 0.00 | 0.000 | (0.679)", "0.14 | 0.43 | 0.024 | (0.623)", "0.29 | 0.86 | 0.096 | 0.536", "0.43 | 1.28 | 0.212 | 0.405", "0.57 | 1.71 | 0.373 | 0.258", "0.71 | 2.14 | 0.578 | 0.126", "0.86 | 2.57 | 0.829 | 0.034", "1.00 | 3.00 | 1.129 | 0.000", "1.29 | 3.88 | 1.919 | 0.173", "1.54 | 4.62 | 2.780 | 0.618", "1.80 | 5.40 | 3.874 | 1.388", "2.10 | 6.28 | 5.228 | 2.518"]}, "repeats": {"HSE06_in_72_sites_at_one_k_point": {"note": "A relaxation energy is a rough one, from an extended curve.", "level_above_valence_band_eV": 2.52, "distance_u½Å": 2.78, "relaxation_energies_eV": [1.25, 0.97], "barriers_eV": {"electron": 0.03, "hole": 0.62}}, "HSE06_in_312_sites_at_one_k_point": {"note": "A relaxation energy is a rough one, from an extended curve.", "level_above_valence_band_eV": 2.54, "distance_u½Å": 3.1, "relaxation_energies_eV": [1.28, 1.05], "barriers_eV": {"electron": 0.05, "hole": 0.7}, "cross_sections_at_300_K_cm²": {"electron": 2.2e-13, "hole": 4.9e-23}}}, "host_crystal": {"primitive_cell_Å": ["3.1839 0.0000 0.0000", "-1.5920 2.7574 0.0000", "0.0000 0.0000 5.1846"], "supercell_matrix": [[3, -1, 1], [-2, -3, 2], [1, -2, -2]], "nearest_image_Å": 12.6, "means_over_directions_in_r²SCAN": {"optical_permittivity": 5.43, "static_permittivity": 9.95, "mean_longitudinal_optical_phonon_meV": 91}, "masses_of_one_band_and_valley_in_HSE06": {"electron": {"density_of_states": 0.2, "harmonic_mean": 0.2}, "hole": {"density_of_states": 1.4, "harmonic_mean": 0.51}}}, "notes_on_the_results": {"notes_with_values_in_HSE06_unless_they_name_another_method": ["v_N–H_i(+1) is never the lowest charge (a negative U), by at least 0.23 eV: +2 and 0 are equal at 2.30 eV from the valence band's edge.", "In HSE06, DD-r²SCAN, HISS and r²SCAN an atom moves by over 0.6 Å, so one straight vibration describes the change only roughly."]}, "run_times": ["HSE06 relaxation and search for lower electronic states in our DFT code, 2 runs (156 atoms): 18 to 22 s each on one H200.", "HSE06 relaxation and search for lower electronic states in our DFT code (156 atoms): 21 s on one H100.", "HSE06 in our DFT code: both charges' relaxations, the points of both curves, and the searches for lower electronic states, 3 runs (72 to 312 atoms): 120 to 548 s each on one H200.", "HSE06 relaxation of the perfect supercell, and band edges in the primitive cell, in our DFT code, 2 runs (156 to 312 atoms): 19 to 22 s each on one H200.", "HSE06 electron–phonon couplings with the band edges in our DFT code, 2 runs (156 to 312 atoms): 76 to 387 s each on one H200.", "DD-r²SCAN in our DFT code: both charges' relaxations, the points of both curves, and the searches for lower electronic states (156 atoms): 257 s on one H200.", "DD-r²SCAN relaxation of the perfect supercell, and band edges in the primitive cell, in our DFT code (156 atoms): 17 s on one H200.", "HISS in our DFT code: both charges' relaxations, the points of both curves, and the searches for lower electronic states (156 atoms): 236 s on one H200.", "HISS relaxation of the perfect supercell, and band edges in the primitive cell, in our DFT code (156 atoms): 28 s on one H200.", "r²SCAN in our DFT code: both charges' relaxations, the points of both curves, and the searches for lower electronic states (156 atoms): 544 s on 32 vCPUs (AMD EPYC).", "r²SCAN relaxation of the perfect supercell, and band edges in the primitive cell, in our DFT code (156 atoms): 12 s on one H200.", "HSE06 relaxation of the perfect supercell, and band edges in the primitive cell, in our DFT code (72 atoms): 15 s on one H100."]}